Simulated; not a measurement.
{"material": "amorphous Hf₀.₉Al₀.₁O₁.₉₅ on InAlAs₂", "family": "amorphous insulators on silicon, germanium and other cubic channels", "design": {"channel": "InAlAs2", "host": "Hf", "guest": "Al", "share": 0.1, "nitrogen": 0}, "what": "one periodic stack of amorphous Hf₀.₉Al₀.₁O₁.₉₅ and InAlAs₂(001), with two interfaces", "formula": "Al28Hf40In24As40O98", "method": "A stack is periodic, with two abrupt interfaces on InAlAs₂(001), and has no native oxide, interlayer, hydrogen or fixed charge. Both of the channel's faces end in Al and In. The insulator has just enough extra anions to take the electrons of the faces' cut bonds. The channel is an unstrained, ordered cell of eight atoms, and not a random alloy. The insulator was melted and quenched between the faces by the learned potential PET-MAD, with every mass set to 25 u, under restraints that keep the channel whole, its back bonds free of anions, the anions apart and the film unpolarised. Then r²SCAN relaxed it for up to about eight steps at one k-point, with the channel's inner planes held, and lined up the two sides by the potentials at their atoms. The insulator's edges are medians over 6 cells of the glass alone, which PET-MAD quenched and r²SCAN relaxed. They are from PBE0 with 1/ε∞ of exact exchange, in one snapshot of PET-MAD's zero-point and 300 K vibrations. The channel's edges are HSE06's at r²SCAN's lattice, with the valence edge raised as spin–orbit coupling raises r²SCAN's. The code is our DFT code, but for the channel's lattice and spin–orbit shift and the glass's ε∞, which are VASP's.", "check_against_measurements": {"summary": "This method failed its check, against internal photoemission from one group on 12 channels and photoemission from seven groups on silicon. Between channels, a change in the insulator's conduction edge over the channel's valence edge was 0.68 eV off (root mean square), where 0.5 was allowed and predicting no change gives 0.70. A change of insulator was 0.69 eV off for electrons, against 0.64, and 0.87 for holes, against 0.92. Without silica, both were about twice as far off as predicting no change. Against internal photoemission, the conduction edges of insulators other than silica lay 0.5 eV too low on silicon, on average, and 0.5 eV too high on germanium. Barriers for holes were 0.7 eV too high on average, and Al₂O₃'s and HfO₂'s on silicon 0.9 to 2.3 eV too high. Nine of the alloy channels weren't compared, SiGe among them. The channel's gap, which the barrier for electrons subtracts, is unchecked, as are the density, the permittivity and the bonds.", "properties": {}}, "caveats": ["The potential feels no long-range field, and it sets where the ions near the interface end up, and so the interface's dipole. Melting eight pairs again in r²SCAN moved their mean barriers by up to 0.7 eV, and the standard errors leave that out.", "A stack has a gap if r²SCAN gives it over 0.3 eV at its one k-point. The others are averaged in, and the mean is unsound if they are the majority.", "By our own rule, a cell is partly crystallised if its cations' strongest Bragg peak is over half a perfect crystal's. Glassy ones have 0.15 to 0.4 of it, and some lie between.", "The hybrid's gaps of these glasses can miss those of real films by about 2 eV either way. Silica's is 9.9 eV against a measured 8.9 (Afanas'ev and Stesmans, 2000)."], "this_stack": {"electron_barrier_ev": 1.448, "hole_barrier_ev": 3.258, "r2scan_gap_at_one_k_point_ev": 1.887}, "mean_of_all_stacks": {"electron_barrier_ev": 1.857, "hole_barrier_ev": 2.849, "percent_with_a_gap": 100.0}, "partly_crystallised": false, "strongest_bragg_peak_of_the_cations": 0.302, "mean_atom_of_the_channel_faces": {"bonds_to_insulator_anions": 2.25, "bonds_to_insulator_cations": 0.188, "bonds_along_the_face": 0.0, "share_with_under_four_bonds": 0.0}, "largest_force_left_ev_angstrom": 0.138, "quench_ps": 13.8, "structure_from_learned_potential": {"lattice_angstrom": [[11.771, 0.0, 0.0], [0.0, 11.771, 0.0], [0.0, 0.0, 30.665]], "sites_fractional": [["Al", 0.0021, 0.9971, 0.5043], ["In", 0.2209, 0.2329, 0.4724], ["Al", 0.0138, 0.5138, 0.4744], ["In", 0.2325, 0.7385, 0.4755], ["Al", 0.5401, 0.0021, 0.4833], ["In", 0.7458, 0.237, 0.4704], ["Al", 0.4886, 0.5019, 0.488], ["In", 0.7684, 0.778, 0.4936], ["As", 0.113, 0.3792, 0.4255], ["As", 0.3951, 0.1226, 0.4379], ["As", 0.1026, 0.8841, 0.4371], ["As", 0.3891, 0.6259, 0.4335], ["As", 0.6039, 0.3784, 0.4353], ["As", 0.896, 0.1134, 0.4336], ["As", 0.6297, 0.8701, 0.4326], ["As", 0.8825, 0.6408, 0.4357], ["Al", 0.9951, 0.2458, 0.3833], ["In", 0.2506, 0.9978, 0.3874], ["Al", 0.0004, 0.7559, 0.3856], ["In", 0.256, 0.5046, 0.3827], ["Al", 0.4975, 0.2502, 0.3854], ["In", 0.7547, 0.0026, 0.3839], ["Al", 0.5044, 0.7517, 0.3853], ["In", 0.7505, 0.5044, 0.3876], ["As", 0.1142, 0.125, 0.3359], ["As", 0.3858, 0.375, 0.3359], ["As", 0.1142, 0.625, 0.3359], ["As", 0.3858, 0.875, 0.3359], ["As", 0.6142, 0.125, 0.3359], ["As", 0.8858, 0.375, 0.3359], ["As", 0.6142, 0.625, 0.3359], ["As", 0.8858, 0.875, 0.3359], ["Al", 0.0, 0.0, 0.2879], ["In", 0.25, 0.25, 0.2879], ["Al", 0.0, 0.5, 0.2879], ["In", 0.25, 0.75, 0.2879], ["Al", 0.5, 0.0, 0.2879], ["In", 0.75, 0.25, 0.2879], ["Al", 0.5, 0.5, 0.2879], ["In", 0.75, 0.75, 0.2879], ["As", 0.1142, 0.375, 0.2399], ["As", 0.3858, 0.125, 0.2399], ["As", 0.1142, 0.875, 0.2399], ["As", 0.3858, 0.625, 0.2399], ["As", 0.6142, 0.375, 0.2399], ["As", 0.8858, 0.125, 0.2399], ["As", 0.6142, 0.875, 0.2399], ["As", 0.8858, 0.625, 0.2399], ["Al", 0.0, 0.25, 0.1919], ["In", 0.25, 0.0, 0.1919], ["Al", 0.0, 0.75, 0.1919], ["In", 0.25, 0.5, 0.1919], ["Al", 0.5, 0.25, 0.1919], ["In", 0.75, 0.0, 0.1919], ["Al", 0.5, 0.75, 0.1919], ["In", 0.75, 0.5, 0.1919], ["As", 0.1142, 0.125, 0.1439], ["As", 0.3858, 0.375, 0.1439], ["As", 0.1142, 0.625, 0.1439], ["As", 0.3858, 0.875, 0.1439], ["As", 0.6142, 0.125, 0.1439], ["As", 0.8858, 0.375, 0.1439], ["As", 0.6142, 0.625, 0.1439], ["As", 0.8858, 0.875, 0.1439], ["Al", 0.0112, 0.9953, 0.0927], ["In", 0.2518, 0.2469, 0.0954], ["Al", 0.9981, 0.5019, 0.0944], ["In", 0.2476, 0.7517, 0.0944], ["Al", 0.5061, 0.9976, 0.0989], ["In", 0.7568, 0.247, 0.091], ["Al", 0.5052, 0.4989, 0.0969], ["In", 0.7619, 0.7393, 0.0946], ["As", 0.1153, 0.3774, 0.0484], ["As", 0.4024, 0.1257, 0.0514], ["As", 0.116, 0.8667, 0.041], ["As", 0.3969, 0.626, 0.0499], ["As", 0.6266, 0.3939, 0.0445], ["As", 0.9019, 0.1226, 0.0403], ["As", 0.6205, 0.8737, 0.0532], ["As", 0.8962, 0.6222, 0.0411], ["Al", 0.0401, 0.2442, 0.9925], ["In", 0.2997, 0.9598, 0.0082], ["Al", 0.9473, 0.7282, 0.9681], ["In", 0.2691, 0.4895, 0.0054], ["Al", 0.4862, 0.2842, 0.0061], ["In", 0.7646, 0.9748, 0.0018], ["Al", 0.519, 0.7449, 0.002], ["In", 0.742, 0.5342, 0.986], ["O", 0.6953, 0.6725, 0.6375], ["Hf", 0.5966, 0.3208, 0.6207], ["Hf", 0.7313, 0.1208, 0.5656], ["Hf", 0.1492, 0.4496, 0.6723], ["O", 0.5223, 0.6298, 0.6977], ["O", 0.5358, 0.9213, 0.604], ["O", 0.3663, 0.5822, 0.7659], ["O", 0.7281, 0.983, 0.8121], ["Hf", 0.4906, 0.9357, 0.9225], ["Hf", 0.0531, 0.2058, 0.5581], ["O", 0.09, 0.9444, 0.6314], ["O", 0.8609, 0.8073, 0.6389], ["O", 0.2657, 0.751, 0.5456], ["O", 0.2926, 0.7088, 0.6744], ["O", 0.0834, 0.7409, 0.9463], ["Hf", 0.4078, 0.6065, 0.6488], ["O", 0.1793, 0.4297, 0.8114], ["O", 0.997, 0.3708, 0.699], ["O", 0.561, 0.1884, 0.7909], ["O", 0.8227, 0.4688, 0.6409], ["O", 0.6548, 0.3732, 0.685], ["O", 0.7322, 0.3918, 0.9351], ["O", 0.6866, 0.7756, 0.5564], ["O", 0.594, 0.3787, 0.8559], ["O", 0.2021, 0.3326, 0.6299], ["O", 0.3267, 0.9618, 0.5944], ["Hf", 0.0254, 0.499, 0.8322], ["O", 0.0618, 0.2459, 0.7804], ["O", 0.9817, 0.917, 0.8121], ["Al", 0.0422, 0.7935, 0.7855], ["O", 0.9293, 0.4665, 0.7727], ["O", 0.7325, 0.3222, 0.7823], ["Hf", 0.6228, 0.2798, 0.9054], ["O", 0.843, 0.4728, 0.8532], ["Hf", 0.25, 0.705, 0.736], ["O", 0.3301, 0.4714, 0.6758], ["Hf", 0.2016, 0.6705, 0.9101], ["O", 0.3656, 0.0408, 0.9491], ["O", 0.479, 0.6902, 0.5952], ["O", 0.853, 0.8485, 0.9665], ["O", 0.1607, 0.1856, 0.968], ["O", 0.5547, 0.5005, 0.6308], ["O", 0.9234, 0.4263, 0.5033], ["O", 0.652, 0.0786, 0.5087], ["O", 0.2185, 0.3243, 0.7159], ["O", 0.8396, 0.6443, 0.94], ["Hf", 0.8992, 0.631, 0.6256], ["Hf", 0.7306, 0.7801, 0.9247], ["O", 0.1854, 0.3099, 0.5361], ["O", 0.1613, 0.0918, 0.8271], ["O", 0.2552, 0.5463, 0.5985], ["Hf", 0.4283, 0.1363, 0.8291], ["O", 0.6392, 0.7951, 0.7434], ["O", 0.9548, 0.3111, 0.9552], ["O", 0.1155, 0.5999, 0.5029], ["O", 0.4271, 0.0097, 0.7816], ["Al", 0.4904, 0.7026, 0.8612], ["O", 0.3964, 0.8011, 0.7488], ["Hf", 0.4506, 0.059, 0.6316], ["O", 0.0939, 0.929, 0.5456], ["O", 0.7931, 0.258, 0.5364], ["O", 0.6295, 0.6778, 0.9732], ["O", 0.2762, 0.5648, 0.9458], ["Hf", 0.5256, 0.667, 0.766], ["Hf", 0.9463, 0.904, 0.5874], ["O", 0.3389, 0.7312, 0.8682], ["Hf", 0.8806, 0.3462, 0.9012], ["Hf", 0.1191, 0.0852, 0.6669], ["Hf", 0.885, 0.3091, 0.6543], ["Hf", 0.3537, 0.8691, 0.8131], ["Al", 0.8295, 0.8724, 0.8188], ["O", 0.6731, 0.414, 0.5721], ["O", 0.567, 0.5957, 0.831], ["O", 0.956, 0.3128, 0.5944], ["Al", 0.182, 0.9789, 0.5857], ["O", 0.3266, 0.2669, 0.8011], ["O", 0.8615, 0.7813, 0.7729], ["O", 0.1988, 0.8139, 0.7919], ["O", 0.0889, 0.1281, 0.5001], ["O", 0.5704, 0.1382, 0.8697], ["O", 0.2964, 0.1274, 0.6613], ["Hf", 0.0381, 0.0686, 0.7849], ["O", 0.7834, 0.9893, 0.6083], ["O", 0.7952, 0.8053, 0.8674], ["O", 0.4596, 0.9677, 0.684], ["O", 0.1101, 0.0416, 0.7282], ["O", 0.42, 0.3195, 0.6101], ["O", 0.8161, 0.2275, 0.7096], ["Hf", 0.7901, 0.066, 0.6795], ["Hf", 0.8528, 0.4251, 0.5601], ["Hf", 0.1745, 0.2605, 0.8353], ["O", 0.3066, 0.2212, 0.8817], ["O", 0.3541, 0.3364, 0.9867], ["O", 0.6517, 0.9462, 0.9438], ["Hf", 0.1292, 0.6341, 0.5665], ["O", 0.8788, 0.9637, 0.7147], ["O", 0.8775, 0.1498, 0.7935], ["Hf", 0.9097, 0.3005, 0.7584], ["O", 0.1561, 0.1242, 0.5952], ["O", 0.093, 0.5758, 0.881], ["O", 0.4439, 0.337, 0.7323], ["O", 0.7778, 0.222, 0.8783], ["Hf", 0.2989, 0.416, 0.7621], ["O", 0.3944, 0.4358, 0.5235], ["O", 0.0278, 0.647, 0.799], ["O", 0.071, 0.7509, 0.7295], ["O", 0.583, 0.5888, 0.5147], ["O", 0.9311, 0.0768, 0.5563], ["O", 0.5122, 0.2044, 0.6711], ["O", 0.028, 0.3349, 0.8645], ["O", 0.4569, 0.9084, 0.513], ["Hf", 0.7998, 0.8109, 0.7133], ["O", 0.035, 0.5821, 0.6658], ["Hf", 0.2977, 0.3919, 0.5731], ["O", 0.0132, 0.742, 0.5891], ["Hf", 0.9903, 0.5959, 0.7324], ["O", 0.4281, 0.841, 0.9732], ["Hf", 0.6321, 0.5909, 0.5754], ["O", 0.4031, 0.9778, 0.8636], ["O", 0.0055, 0.5256, 0.583], ["O", 0.8922, 0.8871, 0.5224], ["Hf", 0.5975, 0.2564, 0.73], ["Hf", 0.6929, 0.4711, 0.818], ["O", 0.6839, 0.9155, 0.6793], ["O", 0.806, 0.5924, 0.5678], ["O", 0.961, 0.1417, 0.6573], ["O", 0.5036, 0.791, 0.8152], ["Hf", 0.4132, 0.8312, 0.565], ["Hf", 0.5464, 0.9441, 0.7351], ["O", 0.5708, 0.1526, 0.5913], ["Hf", 0.6728, 0.545, 0.6853], ["O", 0.651, 0.0882, 0.7245], ["Hf", 0.7155, 0.1457, 0.8198], ["O", 0.7488, 0.2176, 0.6272], ["O", 0.8366, 0.637, 0.7006], ["O", 0.6567, 0.5426, 0.7557], ["O", 0.165, 0.5407, 0.7327], ["Hf", 0.3512, 0.2893, 0.6734], ["O", 0.5155, 0.2332, 0.9527], ["Hf", 0.3142, 0.2014, 0.9455], ["Hf", 0.6828, 0.8399, 0.6164], ["O", 0.5577, 0.7824, 0.9011]]}, "structure_after_r2scan": {"lattice_angstrom": [[11.771, 0.0, 0.0], [0.0, 11.771, 0.0], [0.0, 0.0, 30.665]], "sites_fractional": [["Al", 0.9802, 0.0023, 0.5029], ["In", 0.2139, 0.2256, 0.4725], ["Al", 0.014, 0.4946, 0.4786], ["In", 0.2202, 0.7346, 0.4751], ["Al", 0.5264, 0.9973, 0.4806], ["In", 0.7258, 0.2297, 0.4686], ["Al", 0.4739, 0.499, 0.4867], ["In", 0.7581, 0.7706, 0.4928], ["As", 0.1106, 0.3735, 0.4253], ["As", 0.3868, 0.1197, 0.4368], ["As", 0.0923, 0.8805, 0.4369], ["As", 0.3795, 0.6268, 0.4334], ["As", 0.5931, 0.3772, 0.4345], ["As", 0.8845, 0.114, 0.4334], ["As", 0.6241, 0.8647, 0.4323], ["As", 0.8792, 0.6269, 0.4397], ["Al", 0.9909, 0.2428, 0.383], ["In", 0.244, 0.9916, 0.3872], ["Al", 0.9946, 0.7481, 0.3864], ["In", 0.252, 0.5014, 0.3824], ["Al", 0.4927, 0.247, 0.3844], ["In", 0.7495, 0.997, 0.3835], ["Al", 0.4998, 0.7489, 0.3849], ["In", 0.7466, 0.5001, 0.3878], ["As", 0.1142, 0.125, 0.3359], ["As", 0.3858, 0.375, 0.3359], ["As", 0.1142, 0.625, 0.3359], ["As", 0.3858, 0.875, 0.3359], ["As", 0.6142, 0.125, 0.3359], ["As", 0.8858, 0.375, 0.3359], ["As", 0.6142, 0.625, 0.3359], ["As", 0.8858, 0.875, 0.3359], ["Al", 0.0, 0.0, 0.2879], ["In", 0.25, 0.25, 0.2879], ["Al", 0.0, 0.5, 0.2879], ["In", 0.25, 0.75, 0.2879], ["Al", 0.5, 0.0, 0.2879], ["In", 0.75, 0.25, 0.2879], ["Al", 0.5, 0.5, 0.2879], ["In", 0.75, 0.75, 0.2879], ["As", 0.1142, 0.375, 0.2399], ["As", 0.3858, 0.125, 0.2399], ["As", 0.1142, 0.875, 0.2399], ["As", 0.3858, 0.625, 0.2399], ["As", 0.6142, 0.375, 0.2399], ["As", 0.8858, 0.125, 0.2399], ["As", 0.6142, 0.875, 0.2399], ["As", 0.8858, 0.625, 0.2399], ["Al", 0.0, 0.25, 0.1919], ["In", 0.25, 0.0, 0.1919], ["Al", 0.0, 0.75, 0.1919], ["In", 0.25, 0.5, 0.1919], ["Al", 0.5, 0.25, 0.1919], ["In", 0.75, 0.0, 0.1919], ["Al", 0.5, 0.75, 0.1919], ["In", 0.75, 0.5, 0.1919], ["As", 0.1142, 0.125, 0.1439], ["As", 0.3858, 0.375, 0.1439], ["As", 0.1142, 0.625, 0.1439], ["As", 0.3858, 0.875, 0.1439], ["As", 0.6142, 0.125, 0.1439], ["As", 0.8858, 0.375, 0.1439], ["As", 0.6142, 0.625, 0.1439], ["As", 0.8858, 0.875, 0.1439], ["Al", 0.0103, 0.995, 0.0924], ["In", 0.2495, 0.2487, 0.0956], ["Al", 0.9969, 0.5031, 0.094], ["In", 0.2462, 0.7532, 0.0945], ["Al", 0.5049, 0.9985, 0.0983], ["In", 0.7549, 0.2481, 0.0913], ["Al", 0.5046, 0.4991, 0.0963], ["In", 0.7596, 0.7414, 0.0948], ["As", 0.1108, 0.3757, 0.0478], ["As", 0.3983, 0.1261, 0.0509], ["As", 0.1135, 0.8652, 0.0403], ["As", 0.3948, 0.6271, 0.0498], ["As", 0.6235, 0.3917, 0.0433], ["As", 0.8979, 0.1224, 0.0402], ["As", 0.6176, 0.873, 0.0521], ["As", 0.8935, 0.626, 0.0408], ["Al", 0.0337, 0.2423, 0.9923], ["In", 0.2949, 0.9616, 0.0075], ["Al", 0.9404, 0.7309, 0.967], ["In", 0.2662, 0.4889, 0.0063], ["Al", 0.4804, 0.2822, 0.0052], ["In", 0.7604, 0.9758, 0.0006], ["Al", 0.5144, 0.7458, 0.001], ["In", 0.7362, 0.5372, 0.9865], ["O", 0.6728, 0.6761, 0.6354], ["Hf", 0.5698, 0.3233, 0.6173], ["Hf", 0.7122, 0.1252, 0.5631], ["Hf", 0.1157, 0.4493, 0.677], ["O", 0.5006, 0.631, 0.696], ["O", 0.5124, 0.933, 0.6001], ["O", 0.3509, 0.5887, 0.7657], ["O", 0.7201, 0.9816, 0.8132], ["Hf", 0.4852, 0.9379, 0.9218], ["Hf", 0.0169, 0.2275, 0.5485], ["O", 0.0691, 0.9597, 0.629], ["O", 0.8366, 0.8122, 0.6377], ["O", 0.2442, 0.7588, 0.5452], ["O", 0.2747, 0.7153, 0.6732], ["O", 0.0762, 0.7426, 0.9451], ["Hf", 0.3832, 0.6087, 0.646], ["O", 0.1658, 0.4317, 0.8098], ["O", 0.971, 0.3543, 0.6971], ["O", 0.551, 0.1946, 0.7895], ["O", 0.8036, 0.4742, 0.6383], ["O", 0.6399, 0.3756, 0.681], ["O", 0.7254, 0.3948, 0.9337], ["O", 0.6675, 0.7749, 0.5541], ["O", 0.5859, 0.3829, 0.8556], ["O", 0.1795, 0.3514, 0.6303], ["O", 0.3017, 0.9835, 0.5872], ["Hf", 0.0152, 0.5024, 0.832], ["O", 0.0408, 0.2519, 0.781], ["O", 0.9651, 0.916, 0.808], ["Al", 0.0463, 0.7992, 0.7894], ["O", 0.9195, 0.4741, 0.7698], ["O", 0.7212, 0.3314, 0.7822], ["Hf", 0.6161, 0.2831, 0.9048], ["O", 0.8348, 0.4732, 0.8519], ["Hf", 0.2358, 0.7083, 0.7348], ["O", 0.3055, 0.4792, 0.6777], ["Hf", 0.1959, 0.6708, 0.9104], ["O", 0.3583, 0.0427, 0.9478], ["O", 0.4607, 0.7024, 0.5942], ["O", 0.8476, 0.8519, 0.9639], ["O", 0.1547, 0.1851, 0.9674], ["O", 0.5283, 0.5041, 0.628], ["O", 0.947, 0.3962, 0.5134], ["O", 0.6357, 0.0791, 0.5062], ["O", 0.1967, 0.3276, 0.717], ["O", 0.8335, 0.6459, 0.9396], ["Hf", 0.8803, 0.6369, 0.6259], ["Hf", 0.7243, 0.7806, 0.9231], ["O", 0.1707, 0.3107, 0.5341], ["O", 0.1448, 0.0944, 0.8241], ["O", 0.2483, 0.5579, 0.5956], ["Hf", 0.4174, 0.1428, 0.8275], ["O", 0.6148, 0.7992, 0.741], ["O", 0.9462, 0.3055, 0.9544], ["O", 0.1076, 0.5923, 0.5054], ["O", 0.4129, 0.0156, 0.78], ["Al", 0.4811, 0.7042, 0.8609], ["O", 0.383, 0.8093, 0.7465], ["Hf", 0.423, 0.0715, 0.6265], ["O", 0.0711, 0.9379, 0.5447], ["O", 0.7726, 0.2652, 0.5345], ["O", 0.6232, 0.679, 0.9711], ["O", 0.2688, 0.5656, 0.9466], ["Hf", 0.5109, 0.6674, 0.7646], ["Hf", 0.9268, 0.9082, 0.586], ["O", 0.3321, 0.7343, 0.8701], ["Hf", 0.872, 0.3451, 0.901], ["Hf", 0.0865, 0.1028, 0.6627], ["Hf", 0.8451, 0.3106, 0.6548], ["Hf", 0.3471, 0.8755, 0.8136], ["Al", 0.816, 0.8645, 0.8154], ["O", 0.6564, 0.4182, 0.5722], ["O", 0.5555, 0.5979, 0.83], ["O", 0.9258, 0.3119, 0.5971], ["Al", 0.1555, 0.0047, 0.5824], ["O", 0.314, 0.2717, 0.7998], ["O", 0.8371, 0.7694, 0.7684], ["O", 0.1944, 0.815, 0.795], ["O", 0.0737, 0.1291, 0.4978], ["O", 0.5595, 0.1432, 0.8682], ["O", 0.2676, 0.1398, 0.6566], ["Hf", 0.0188, 0.0747, 0.7828], ["O", 0.7595, 0.9901, 0.6044], ["O", 0.7863, 0.7974, 0.8646], ["O", 0.4247, 0.9747, 0.6779], ["O", 0.0817, 0.0576, 0.7244], ["O", 0.3938, 0.3232, 0.6083], ["O", 0.781, 0.2272, 0.7109], ["Hf", 0.7607, 0.0668, 0.678], ["Hf", 0.8358, 0.4291, 0.5621], ["Hf", 0.1616, 0.2626, 0.834], ["O", 0.294, 0.2221, 0.8802], ["O", 0.3493, 0.3371, 0.9854], ["O", 0.646, 0.9492, 0.9422], ["Hf", 0.1143, 0.6416, 0.5674], ["O", 0.8449, 0.9647, 0.7148], ["O", 0.8596, 0.152, 0.7912], ["Hf", 0.8897, 0.3053, 0.7573], ["O", 0.112, 0.1461, 0.5922], ["O", 0.0916, 0.5736, 0.8799], ["O", 0.4265, 0.3414, 0.73], ["O", 0.7693, 0.2204, 0.8781], ["Hf", 0.2836, 0.4227, 0.7606], ["O", 0.3799, 0.4348, 0.5228], ["O", 0.0113, 0.6574, 0.8025], ["O", 0.0631, 0.7622, 0.7326], ["O", 0.5678, 0.5869, 0.5132], ["O", 0.904, 0.0851, 0.5503], ["O", 0.4882, 0.2113, 0.6681], ["O", 0.0201, 0.3387, 0.8648], ["O", 0.4407, 0.904, 0.5097], ["Hf", 0.7692, 0.8134, 0.7103], ["O", 0.006, 0.5866, 0.6711], ["Hf", 0.2761, 0.3983, 0.5712], ["O", 0.9959, 0.7482, 0.5904], ["Hf", 0.9596, 0.6207, 0.7364], ["O", 0.4244, 0.8439, 0.9729], ["Hf", 0.6124, 0.5957, 0.5738], ["O", 0.3954, 0.9832, 0.8627], ["O", 0.9914, 0.5317, 0.5864], ["O", 0.8754, 0.8859, 0.5215], ["Hf", 0.58, 0.2567, 0.7273], ["Hf", 0.683, 0.4752, 0.8175], ["O", 0.652, 0.9167, 0.6755], ["O", 0.7902, 0.596, 0.566], ["O", 0.9205, 0.1395, 0.657], ["O", 0.4902, 0.7903, 0.8141], ["Hf", 0.3896, 0.8422, 0.5634], ["Hf", 0.5114, 0.9416, 0.7282], ["O", 0.5442, 0.1623, 0.5857], ["Hf", 0.6493, 0.5488, 0.6831], ["O", 0.6166, 0.0877, 0.7208], ["Hf", 0.702, 0.143, 0.8199], ["O", 0.7179, 0.2141, 0.6257], ["O", 0.81, 0.641, 0.6984], ["O", 0.6393, 0.5446, 0.7536], ["O", 0.1453, 0.5492, 0.7337], ["Hf", 0.327, 0.2978, 0.6721], ["O", 0.5104, 0.2328, 0.9517], ["Hf", 0.3065, 0.2026, 0.9443], ["Hf", 0.6564, 0.8443, 0.6128], ["O", 0.5516, 0.786, 0.8993]]}, "definitions": "The barrier for holes is the channel's valence edge less the insulator's, and that for electrons is the insulator's conduction edge less the channel's. By our own rule, the glass's valence edge passes over one filled level for every 20 anions, which in oxides usually puts it 0.2 to 0.7 eV under the highest, and with nitrogen can put it further. Its conduction edge passes over up to as many empty levels that are spread over fewer than ten atoms.", "run_times": ["r²SCAN and HSE06 on the channel's crystal in our DFT code (8 atoms): 322 s on 16 vCPUs (Intel Xeon).", "melt, quench and vibrations of the glass with PET-MAD, 6 runs (103 atoms): 2,058 to 2,235 s each on 4 vCPUs (AMD EPYC).", "r²SCAN relaxation of the glass in our DFT code, 6 runs (103 atoms): 117 to 565 s each on 16 vCPUs (AMD EPYC, Intel Xeon).", "levels of the glass in our DFT code, once with HSE06 and twice with dielectric-dependent PBE0, 6 runs (103 atoms): 446 to 1,844 s each on 16 vCPUs (AMD EPYC, Intel Xeon).", "melt and quench of the insulator on the channel with PET-MAD, 10 runs (230 atoms): 615 to 1,079 s each on 16 vCPUs (AMD EPYC, Intel Xeon).", "r²SCAN relaxation of the stack in our DFT code, 10 runs (230 atoms): 261 to 886 s each on 16 vCPUs (AMD EPYC, Intel Xeon)."]}